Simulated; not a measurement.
{"formula": "PuTaO6", "space_group": "C2/m", "property": "refractive index and optical absorption", "method": {"name": "r²SCAN by independent particles, moved to HSE06's gap, without excitons, local fields, phonons or spin–orbit coupling", "program": "dft", "known_error": "We have no test on magnets, and in our tests on 54 other crystals with direct gaps over 1.2 eV, it missed the refractive index measured below the gap by 3% on average."}, "notes": ["In a magnet one shift for all transitions is crude, and those within an ion's own shell, which colour many such crystals, are missing. With Pu, spin–orbit coupling could lower the edge by anything from almost nothing to about 1.2 eV, and no value from this spectrum is corrected for that. If p, d or f levels of Pu form a band edge, spin–orbit coupling mixes them, which can brighten a weak or forbidden transition, though not one that parity forbids, and can shrink the spread between polarisations. r²SCAN misplaces the f levels of Pu, so the transitions from or to them are unreliable.", "Spin–orbit coupling, which is left out, splits a partly filled f shell, and may change the gap and this spectrum markedly.", "The onsets share the error of HSE06's gap. We have no test on such magnets, and in our tests on four magnetic dioxides of actinides HSE06 missed the measured gap by 0.3 eV on average.", "The remaining notes are on the crystal's structure and ground state.", "A partly filled 5f shell has several states in r²SCAN, and a calculation can end in one that is up to 0.1 eV per atom above the lowest, with another gap and another ranking of the magnetic orders.", "r²SCAN puts the filled 5f levels of plutonium too high and the empty ones too low, so the real gap may be much wider than r²SCAN's, as it was by 1.5 to 2 eV in our tests of three dioxides.", "With spin–orbit coupling a gap in r²SCAN is usually too narrow, so it needn't be nearer the real one than the gap without.", "r²SCAN can choose the wrong magnetic order, or give one to a crystal that really has none."], "caution": "The crystal's structure or ground state is in some doubt; see the notes after the results.", "structure": {"cell": {"a": 9.434, "b": 5.594, "c": 5.441, "beta": 125.31}, "sites": [["Pu", "2a", 0, 0, 0], ["Ta", "2d", 0, 0.5, 0.5], ["O", "4i", 0.2511, 0, 0.3379], ["O", "8j", 0.0438, 0.2514, 0.7923]], "relaxed_in": "r²SCAN", "starting_structure": "a calculated one from the Alexandria database"}, "values": {"refractive_index_at_long_wavelengths": 2.6, "electronic_permittivity": 6.74, "refractive_index_at_589_nm": 2.99, "refractive_index_at_589_nm_by_polarisation": {"nearly perpendicular to the bc plane": 2.94, "at 3° from c": 2.99, "along b": 3.03}, "birefringence_at_long_wavelengths": 0.038, "birefringence_at_589_nm": 0.081, "abbe_number": null, "onset_of_direct_absorption_at_1_per_μm_eV": 2.46, "onset_above_band_gap_eV": 0.21, "onset_of_direct_absorption_at_10_per_μm_eV": 2.62, "direct_absorption_at_589_nm_per_μm": 0, "efficiency_of_an_ideal_solar_cell_0.5_μm_thick_by_direct_absorption_percent": 12.7}, "ground_state": {"method": "r²SCAN", "program": "dft", "energy_above_hull_meV_per_atom": 190, "magnetic_order": "antiferromagnetic"}, "notes_on_the_results": {"notes": ["Every transition is moved up by 0.87 eV, which makes the least direct gap 2.25 eV, as in HSE06. That is also its band gap, to within 0.02 eV.", "The transition across r²SCAN's least direct gap is weak: its Kane energy 2|p|²/m is 0.01 eV, as a mean over polarisations. The first transition at that point whose mean Kane energy is 1 eV or more lies 0.53 eV higher.", "Some polarisation reaches 1 per μm at 2.44 eV, and at 2.52 eV all of them do, a spread of 0.08 eV. The first polarisation lies at 14° from c and the last at 24° from a, 87° apart.", "Up to 9 eV, the mean ε₂, smoothed by 0.1 eV, has peaks of 8.7 at 3.0 eV, 8.4 at 4.8 eV, 6.5 at 5.7 eV and 7.2 at 6.5 eV.", "The mean index rises by 0.7694 from 656 to 486 nm, for an Abbe number of 2.6, which doesn't count, since the crystal absorbs at or near those wavelengths.", "Sunlight (AM1.5G) offers 9.9 mA/cm² above the band gap of 2.24 eV, of which a film 500 nm thick on a mirror, with no reflection at its front, absorbs 7.1. With only the radiative loss of a perfect absorber with that gap, a film's efficiency would be 12.7%.", "The remaining notes are on the crystal's structure and ground state.", "The ground state's moments on plutonium are the spins alone, without the orbital moments that spin–orbit coupling brings. The real moments on plutonium, and their order, may be quite different, or they may vanish."]}, "run_times": {"this_property": ["HSE06 single point with band energies, 2 runs (16 atoms, 36 k-points, bands at 6 k-points, spin-polarised): 5.4 to 5.6 min each on 16 vCPUs (Intel Xeon).", "PBEsol+U single point, 2 runs (16 atoms, 15 k-points, spin-polarised): 8 to 9 s each on 4 vCPUs (Intel Xeon).", "PBEsol+U search for the lowest filling of the orbitals (16 atoms, 15 k-points, spin-polarised, light settings): 19 s on 4 vCPUs (Intel Xeon).", "r²SCAN single point with independent-particle optics, 2 runs (16 atoms, 192 k-points, spin-polarised): 30 s (1 k-point for the optics, 56 empty bands) and 5.9 min (84 empty bands, k·p interpolation between the k-points) on 16 vCPUs.", "Together these used 4.7 vCPU-hours."]}}